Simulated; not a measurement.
{"formula": "CdZn2Se3", "space_group": "Cc", "property": "refractive index and optical absorption", "method": {"name": "r²SCAN+rVV10 by independent particles, moved to HSE06's gap, without excitons, local fields, phonons or spin–orbit coupling", "program": "dft", "known_error": "In our tests on 54 crystals with direct gaps over 1.2 eV, it missed the refractive index measured below the gap by 3% on average, while Abbe numbers were about a quarter too high, and absorption near the edge was often only half the measured."}, "notes": ["The onsets share the error of HSE06's gap. In our tests on 150 semiconductors to which it gave 1 to 4 eV, HSE06 missed the measured gap by 0.3 eV on average, and was up to about 1 eV too narrow in ionic ones.", "The remaining notes are on the crystal's structure and ground state.", "The gap in r²SCAN+rVV10 is typically 20 to 30% too narrow, by our tests."], "caution": "Some of these results are doubtful; see the notes after them.", "structure": {"cell": {"a": 7.084, "b": 12.315, "c": 7.062, "beta": 109.13}, "sites": [["Cd", "4a", 0, 0.0867, 0], ["Zn", "4a", 0.0005, 0.417, 0.0023], ["Zn", "4a", 0.0014, 0.2545, 0.5033], ["Se", "4a", 0.1068, 0.4184, 0.3697], ["Se", "4a", 0.1348, 0.2615, 0.8716], ["Se", "4a", 0.1374, 0.0938, 0.393]], "relaxed_in": "r²SCAN+rVV10", "starting_structure": "a calculated one from the Alexandria database"}, "values": {"refractive_index_at_long_wavelengths": 2.48, "electronic_permittivity": 6.15, "refractive_index_at_589_nm": 2.78, "refractive_index_at_589_nm_by_polarisation": {"at 5° from c": 2.77, "along b": 2.78, "nearly perpendicular to the bc plane": 2.79}, "birefringence_at_long_wavelengths": 0.012, "birefringence_at_589_nm": 0.017, "abbe_number": null, "onset_of_direct_absorption_at_1_per_μm_eV": 2.11, "onset_above_band_gap_eV": 0.03, "onset_of_direct_absorption_at_10_per_μm_eV": 3.39, "direct_absorption_at_589_nm_per_μm": 0.99, "efficiency_of_an_ideal_solar_cell_0.5_μm_thick_by_direct_absorption_percent": 19.9}, "ground_state": {"method": "r²SCAN+rVV10", "program": "dft", "energy_above_hull_meV_per_atom": 7, "magnetic_order": "none"}, "notes_on_the_results": {"notes": ["Every transition is moved up by 0.57 eV, which makes the least direct gap 2.07 eV, as in HSE06. That is also its band gap.", "The transition across r²SCAN+rVV10's least direct gap, at Γ, is allowed: its Kane energy 2|p|²/m is 11.90 eV, as a mean over polarisations. That is summed over the 3 transitions within about 0.03 eV of the lowest.", "The polarisations' onsets lie close together: their spread, from where one reaches 1 per μm to where all do, is 0.02 eV.", "Up to 9 eV, the mean ε₂, smoothed, has peaks of 14 at 6.3 eV and 7.9 at 8.0 eV.", "Light of 589 nm lies above the direct gap, so the index there is the real part of a complex one, which we haven't tested and which can change fast with the wavelength. The mean index rises by 0.1075 from 656 to 486 nm, for an Abbe number of 16.6, which doesn't count, since the crystal absorbs at or near those wavelengths.", "Sunlight (AM1.5G) offers 13.0 mA/cm² above the band gap of 2.07 eV, of which a film 500 nm thick on a mirror, with no reflection at its front, absorbs 12.2. With only the radiative loss of a perfect absorber with that gap, a film's efficiency would be 19.9%.", "Spin–orbit coupling, which is left out, narrows the least direct gap by 0.13 eV, and may move the onsets by as much."]}, "run_times": {"this_property": ["HSE06 single point with band energies (12 atoms, 36 k-points, bands at 1 k-point): 2.3 min on 16 vCPUs (AMD EPYC).", "r²SCAN+rVV10 single point with independent-particle optics, 2 runs (12 atoms, 4×4×4 k-mesh): 60 s (1 k-point for the optics, 22 empty bands) and 23 min (54 empty bands) on 4 vCPUs (AMD EPYC).", "Together these used 2.2 vCPU-hours."]}}